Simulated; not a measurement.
{"series": "interstitial C in a stack of SiO₂ on strained Si₀.₇₅Ge₀.₂₅(001), by its depth at interface 1, strained Si₀.₇₅Ge₀.₂₅(001) under SiO₂", "what_changes": "its depth, and with it the local bonds and strain, and the potential of any built-in field, which in a glass is an accident of this small cell", "about": "These values are gathered from the members' own records, and the series may have further members that aren't given here. A pair of members is compared in the methods that have both. The methods disagree on it if two put it in opposite orders, each by more than any stated margin, and it's otherwise too close to tell if one is within that margin. Signs are counted likewise. A percentage is null where the mean size is within the margin. Agreement between methods doesn't show that they're right.", "quantities": [{"quantity": "the formation energy of charge 0, in eV, with atoms exchanged with their elements", "methods_and_checks": ["Plane-wave PAW DFT, with waves that fade out about a cutoff of 510 eV and end at 561, the one k-point (¼, ¼, ¼) and 0.01 eV of Gaussian smearing. The meta-GGA r²SCAN and the screened hybrid HSE06 each relaxed all the atoms, at a fixed lattice. Each cell is a periodic stack of 200 to 350 atoms or so, and a charge's images are corrected for in a model of layered dielectrics. Each charge has the lowest form that a search found near that site with the charge kept at the defect. Where a level lies outside the stack's gap, one of its charges is only metastable, and may lie several eV over a form that gives its carrier to the bands. A layer's band edges are calculated apart, in the same functional on a k-mesh, and lined up by the potential at its inner atoms. They are the bulk material's, and lack a thin layer's confinement, though a monolayer's are those of the lone sheet. A crystal's have r²SCAN's shift from spin–orbit coupling, which nothing else has, and a glass's lie in the tails of its bands. Against 10 measured levels of dangling bonds at Si and SiC under SiO₂, HSE06 was 0.58 eV off on average (28% of the gap). That failed our check, as it did no better between like cases than predicting no change. On Si its +1/0 levels were on average 0.31 eV too low (28%), and its 0/−1 levels 0.13 eV too high (12%). On SiC those of a C adatom over a second-layer C, which may not be the measured centre, were 2.01 eV too high (62%). Against 46 measured levels of main-group defects in bulk crystals, placed in the middle of such stacks' channels, HSE06 gave a value for 43, and was 0.13 eV off on average (7% of the gap). That missed our marks, but beat predicting no change between like cases. Against 24 measured levels of transition metals placed likewise, HSE06 was 0.18 eV off on average (13% of the gap). That passed our check. Against 9 measured levels in insulators, which are less surely assigned, HSE06 gave a value for 7, and was 0.54 eV off on average (8% of the insulator's calculated gap), mostly too low. That missed our marks, but beat predicting no change between like cases. Against 36 measured valence offsets at insulators, HSE06 was 0.73 eV off on average (36% of their size), mostly too low. That missed our marks, but beat predicting no change between like cases. HSE06's isotropic hyperfine couplings were a median of 22% from 9 measured ones. That missed our marks, but beat predicting no change between like cases. On SiO₂ on strained Si₀.₇₅Ge₀.₂₅(001): The disorder of so small a cell leaves a built-in field of about 0.5 V/nm in the film, in HSE06, which shifts its levels with depth. The alloy's order has two planes of pure Si and two of half Ge in turn, which a trend with depth will follow. The three planes beside interface 2 have no Ge."], "members": [{"member": "7.5 Å into the Si₀.₇₅Ge₀.₂₅ from interface 2, strained Si₀.₇₅Ge₀.₂₅(001) under SiO₂ (started beside Si64)", "note": "In HSE06's charge −2 the defect's rebonding has left Ge71 short of a bond, about 5 Å away and 6.4 Å into the Si₀.₇₅Ge₀.₂₅ from interface 1, strained Si₀.₇₅Ge₀.₂₅(001) under SiO₂. A carrier on such an atom counts as staying at the defect, but the place given and the model of the images don't follow it there. A cell of twice the area moves HSE06's energy of charge −2 by +0.34 eV, so the values aren't converged to better than that.", "HSE06": 3.45, "HISS": 3.6, "r²SCAN": 3.28}, {"member": "1.9 Å into the Si₀.₇₅Ge₀.₂₅ from interface 1, strained Si₀.₇₅Ge₀.₂₅(001) under SiO₂ (started beside Si104)", "note": "In HSE06's charge −1 and −2 the defect's rebonding has left Ge95 short of a bond, about 5 Å away and 2.2 Å into the Si₀.₇₅Ge₀.₂₅ from interface 1, strained Si₀.₇₅Ge₀.₂₅(001) under SiO₂. A carrier on such an atom counts as staying at the defect, but the place given and the model of the images don't follow it there. ", "HSE06": 0.92, "HISS": 0.8, "r²SCAN": 0.83}, {"member": "0.1 Å into the amorphous SiO₂ from interface 1, strained Si₀.₇₅Ge₀.₂₅(001) under SiO₂ (started beside O208)", "note": "In HSE06's charge 0 one of the stack's own H atoms has left its bond (Si102–H109), which makes another defect. Its energy and levels include that reaction.", "HSE06": 1.92, "HISS": 1.98, "r²SCAN": 1.72}, {"member": "0.7 Å into the amorphous SiO₂ from interface 1, strained Si₀.₇₅Ge₀.₂₅(001) under SiO₂ (started beside O200)", "note": "In charge 0 the atoms ended in different forms in HSE06 and r²SCAN, so part of their difference is one of structure. In HSE06's charge 0 the added atom has pushed one of the stack's own over 2 Å away. The place given is the added atom's, and the trap may lie several Å from it. A cell of twice the area moves HSE06's energy of charge −2 by +0.16 eV, so the values aren't converged to better than that.", "HSE06": 1.77, "HISS": 1.66, "r²SCAN": 1.74}, {"member": "5.6 Å into the amorphous SiO₂ from interface 1, strained Si₀.₇₅Ge₀.₂₅(001) under SiO₂ (started beside O153)", "note": "In HSE06 the search found a lower electronic state for charge +2, whose energy is given without a relaxation of its own. In HSE06 these atoms have left their sites in the clean stack, by up to 1.6 Å: in charge 0, O153. The energies and levels of such a charge include that rearrangement. In HSE06's charge +2 and +1 the defect's rebonding has left Ge103 short of a bond, about 4 Å away and 1.1 Å into the Si₀.₇₅Ge₀.₂₅ from interface 1, strained Si₀.₇₅Ge₀.₂₅(001) under SiO₂. A carrier on such an atom counts as staying at the defect, but the place given doesn't follow it there. In HSE06 a small part of charge +2 lies in the stack's own bands. A cell of twice the area moves HSE06's energy of charge +2 by +0.28 eV and +1 by +0.20 eV, so the values aren't converged to better than that. In HSE06 charge +2 has a partly filled orbital.", "HSE06": 4.24, "HISS": 4.41, "r²SCAN": 4.27}], "agreement": {"margin": 0.05, "all methods": {"on_each_member's_sign": {"agree": 5, "disagree": 0}, "on_each_pair's_order": {"agree": 9, "disagree": 0, "too_close_to_tell": 1}}, "HISS against HSE06": {"on_each_member's_sign": {"agree": 5, "disagree": 0}, "on_each_pair's_order": {"agree": 10, "disagree": 0}, "mean_difference": 0.03, "mean_absolute_difference_as_percent_of_the_mean_size": 5.0, "mean_absolute_difference_in_changes_between_members_as_percent_of_their_mean_size": 10.1}, "r²SCAN against HSE06": {"on_each_member's_sign": {"agree": 5, "disagree": 0}, "on_each_pair's_order": {"agree": 9, "disagree": 0, "too_close_to_tell": 1}, "mean_difference": -0.092, "mean_absolute_difference_as_percent_of_the_mean_size": 4.2, "mean_absolute_difference_in_changes_between_members_as_percent_of_their_mean_size": 7.2}}}, {"quantity": "the level +1/0, in eV over the valence edge of Si₀.₇₅Ge₀.₂₅", "methods_and_checks": ["Plane-wave PAW DFT, with waves that fade out about a cutoff of 510 eV and end at 561, the one k-point (¼, ¼, ¼) and 0.01 eV of Gaussian smearing. The meta-GGA r²SCAN and the screened hybrid HSE06 each relaxed all the atoms, at a fixed lattice. Each cell is a periodic stack of 200 to 350 atoms or so, and a charge's images are corrected for in a model of layered dielectrics. Each charge has the lowest form that a search found near that site with the charge kept at the defect. Where a level lies outside the stack's gap, one of its charges is only metastable, and may lie several eV over a form that gives its carrier to the bands. A layer's band edges are calculated apart, in the same functional on a k-mesh, and lined up by the potential at its inner atoms. They are the bulk material's, and lack a thin layer's confinement, though a monolayer's are those of the lone sheet. A crystal's have r²SCAN's shift from spin–orbit coupling, which nothing else has, and a glass's lie in the tails of its bands. Against 10 measured levels of dangling bonds at Si and SiC under SiO₂, HSE06 was 0.58 eV off on average (28% of the gap). That failed our check, as it did no better between like cases than predicting no change. On Si its +1/0 levels were on average 0.31 eV too low (28%), and its 0/−1 levels 0.13 eV too high (12%). On SiC those of a C adatom over a second-layer C, which may not be the measured centre, were 2.01 eV too high (62%). Against 46 measured levels of main-group defects in bulk crystals, placed in the middle of such stacks' channels, HSE06 gave a value for 43, and was 0.13 eV off on average (7% of the gap). That missed our marks, but beat predicting no change between like cases. Against 24 measured levels of transition metals placed likewise, HSE06 was 0.18 eV off on average (13% of the gap). That passed our check. Against 9 measured levels in insulators, which are less surely assigned, HSE06 gave a value for 7, and was 0.54 eV off on average (8% of the insulator's calculated gap), mostly too low. That missed our marks, but beat predicting no change between like cases. Against 36 measured valence offsets at insulators, HSE06 was 0.73 eV off on average (36% of their size), mostly too low. That missed our marks, but beat predicting no change between like cases. HSE06's isotropic hyperfine couplings were a median of 22% from 9 measured ones. That missed our marks, but beat predicting no change between like cases. On SiO₂ on strained Si₀.₇₅Ge₀.₂₅(001): The disorder of so small a cell leaves a built-in field of about 0.5 V/nm in the film, in HSE06, which shifts its levels with depth. The alloy's order has two planes of pure Si and two of half Ge in turn, which a trend with depth will follow. The three planes beside interface 2 have no Ge."], "members": [{"member": "in charge +1, 7.5 Å into the Si₀.₇₅Ge₀.₂₅ from interface 2, strained Si₀.₇₅Ge₀.₂₅(001) under SiO₂; in charge 0, 7.5 Å into the Si₀.₇₅Ge₀.₂₅ from interface 2, strained Si₀.₇₅Ge₀.₂₅(001) under SiO₂ (started beside Si64)", "note": "In HSE06's charge −2 the defect's rebonding has left Ge71 short of a bond, about 5 Å away and 6.4 Å into the Si₀.₇₅Ge₀.₂₅ from interface 1, strained Si₀.₇₅Ge₀.₂₅(001) under SiO₂. A carrier on such an atom counts as staying at the defect, but the place given and the model of the images don't follow it there. A cell of twice the area moves HSE06's energy of charge −2 by +0.34 eV, so the values aren't converged to better than that.", "HSE06": 0.02, "HISS": 0.19, "TASK": -0.22, "r²SCAN": -0.13}, {"member": "in charge +1, 0.6 Å into the amorphous SiO₂ from interface 1, strained Si₀.₇₅Ge₀.₂₅(001) under SiO₂; in charge 0, 0.7 Å into the amorphous SiO₂ from interface 1, strained Si₀.₇₅Ge₀.₂₅(001) under SiO₂ (started beside O200)", "note": "In charge 0 the atoms ended in different forms in HSE06 and r²SCAN, so part of their difference is one of structure. In HSE06's charge 0 the added atom has pushed one of the stack's own over 2 Å away. The place given is the added atom's, and the trap may lie several Å from it. A cell of twice the area moves HSE06's energy of charge −2 by +0.16 eV, so the values aren't converged to better than that.", "HSE06": -0.34, "HISS": -0.19, "TASK": -0.22, "r²SCAN": -0.37}, {"member": "in charge +1, 3.1 Å into the amorphous SiO₂ from interface 1, strained Si₀.₇₅Ge₀.₂₅(001) under SiO₂; in charge 0, 5.6 Å into the amorphous SiO₂ from interface 1, strained Si₀.₇₅Ge₀.₂₅(001) under SiO₂ (started beside O153)", "note": "In HSE06 the search found a lower electronic state for charge +2, whose energy is given without a relaxation of its own. In HSE06 these atoms have left their sites in the clean stack, by up to 1.6 Å: in charge 0, O153. The energies and levels of such a charge include that rearrangement. In HSE06's charge +2 and +1 the defect's rebonding has left Ge103 short of a bond, about 4 Å away and 1.1 Å into the Si₀.₇₅Ge₀.₂₅ from interface 1, strained Si₀.₇₅Ge₀.₂₅(001) under SiO₂. A carrier on such an atom counts as staying at the defect, but the place given doesn't follow it there. In HSE06 a small part of charge +2 lies in the stack's own bands. A cell of twice the area moves HSE06's energy of charge +2 by +0.28 eV and +1 by +0.20 eV, so the values aren't converged to better than that. In HSE06 charge +2 has a partly filled orbital.", "HSE06": -0.69, "HISS": -0.44, "TASK": -0.97, "r²SCAN": -0.84}], "agreement": {"margin": 0.05, "HISS against HSE06": {"on_each_member's_sign": {"agree": 2, "disagree": 0, "too_close_to_tell": 1}, "on_each_pair's_order": {"agree": 3, "disagree": 0}, "mean_difference": 0.19, "mean_absolute_difference_as_percent_of_the_mean_size": 54.3, "mean_absolute_difference_in_changes_between_members_as_percent_of_their_mean_size": 14.1}, "TASK against HSE06": {"on_each_member's_sign": {"agree": 2, "disagree": 0, "too_close_to_tell": 1}, "on_each_pair's_order": {"agree": 2, "disagree": 0, "too_close_to_tell": 1}, "mean_difference": -0.133, "mean_absolute_difference_as_percent_of_the_mean_size": 61.0, "mean_absolute_difference_in_changes_between_members_as_percent_of_their_mean_size": 56.3}, "r²SCAN against HSE06": {"on_each_member's_sign": {"agree": 2, "disagree": 0, "too_close_to_tell": 1}, "on_each_pair's_order": {"agree": 3, "disagree": 0}, "mean_difference": -0.11, "mean_absolute_difference_as_percent_of_the_mean_size": 31.4, "mean_absolute_difference_in_changes_between_members_as_percent_of_their_mean_size": 16.9}}}, {"quantity": "the formation energy of charge +1, in eV, with atoms exchanged with their elements and the Fermi level at the valence edge of Si₀.₇₅Ge₀.₂₅", "methods_and_checks": ["Plane-wave PAW DFT, with waves that fade out about a cutoff of 510 eV and end at 561, the one k-point (¼, ¼, ¼) and 0.01 eV of Gaussian smearing. The meta-GGA r²SCAN and the screened hybrid HSE06 each relaxed all the atoms, at a fixed lattice. Each cell is a periodic stack of 200 to 350 atoms or so, and a charge's images are corrected for in a model of layered dielectrics. Each charge has the lowest form that a search found near that site with the charge kept at the defect. Where a level lies outside the stack's gap, one of its charges is only metastable, and may lie several eV over a form that gives its carrier to the bands. A layer's band edges are calculated apart, in the same functional on a k-mesh, and lined up by the potential at its inner atoms. They are the bulk material's, and lack a thin layer's confinement, though a monolayer's are those of the lone sheet. A crystal's have r²SCAN's shift from spin–orbit coupling, which nothing else has, and a glass's lie in the tails of its bands. Against 10 measured levels of dangling bonds at Si and SiC under SiO₂, HSE06 was 0.58 eV off on average (28% of the gap). That failed our check, as it did no better between like cases than predicting no change. On Si its +1/0 levels were on average 0.31 eV too low (28%), and its 0/−1 levels 0.13 eV too high (12%). On SiC those of a C adatom over a second-layer C, which may not be the measured centre, were 2.01 eV too high (62%). Against 46 measured levels of main-group defects in bulk crystals, placed in the middle of such stacks' channels, HSE06 gave a value for 43, and was 0.13 eV off on average (7% of the gap). That missed our marks, but beat predicting no change between like cases. Against 24 measured levels of transition metals placed likewise, HSE06 was 0.18 eV off on average (13% of the gap). That passed our check. Against 9 measured levels in insulators, which are less surely assigned, HSE06 gave a value for 7, and was 0.54 eV off on average (8% of the insulator's calculated gap), mostly too low. That missed our marks, but beat predicting no change between like cases. Against 36 measured valence offsets at insulators, HSE06 was 0.73 eV off on average (36% of their size), mostly too low. That missed our marks, but beat predicting no change between like cases. HSE06's isotropic hyperfine couplings were a median of 22% from 9 measured ones. That missed our marks, but beat predicting no change between like cases. On SiO₂ on strained Si₀.₇₅Ge₀.₂₅(001): The disorder of so small a cell leaves a built-in field of about 0.5 V/nm in the film, in HSE06, which shifts its levels with depth. The alloy's order has two planes of pure Si and two of half Ge in turn, which a trend with depth will follow. The three planes beside interface 2 have no Ge."], "members": [{"member": "7.5 Å into the Si₀.₇₅Ge₀.₂₅ from interface 2, strained Si₀.₇₅Ge₀.₂₅(001) under SiO₂ (started beside Si64)", "note": "In HSE06's charge −2 the defect's rebonding has left Ge71 short of a bond, about 5 Å away and 6.4 Å into the Si₀.₇₅Ge₀.₂₅ from interface 1, strained Si₀.₇₅Ge₀.₂₅(001) under SiO₂. A carrier on such an atom counts as staying at the defect, but the place given and the model of the images don't follow it there. A cell of twice the area moves HSE06's energy of charge −2 by +0.34 eV, so the values aren't converged to better than that.", "HSE06": 3.43, "HISS": 3.41, "r²SCAN": 3.42}, {"member": "0.6 Å into the amorphous SiO₂ from interface 1, strained Si₀.₇₅Ge₀.₂₅(001) under SiO₂ (started beside O200)", "note": "In charge 0 the atoms ended in different forms in HSE06 and r²SCAN, so part of their difference is one of structure. In HSE06's charge 0 the added atom has pushed one of the stack's own over 2 Å away. The place given is the added atom's, and the trap may lie several Å from it. A cell of twice the area moves HSE06's energy of charge −2 by +0.16 eV, so the values aren't converged to better than that.", "HSE06": 2.1, "HISS": 1.85, "r²SCAN": 2.11}, {"member": "3.1 Å into the amorphous SiO₂ from interface 1, strained Si₀.₇₅Ge₀.₂₅(001) under SiO₂ (started beside O153)", "note": "In HSE06 the search found a lower electronic state for charge +2, whose energy is given without a relaxation of its own. In HSE06 these atoms have left their sites in the clean stack, by up to 1.6 Å: in charge 0, O153. The energies and levels of such a charge include that rearrangement. In HSE06's charge +2 and +1 the defect's rebonding has left Ge103 short of a bond, about 4 Å away and 1.1 Å into the Si₀.₇₅Ge₀.₂₅ from interface 1, strained Si₀.₇₅Ge₀.₂₅(001) under SiO₂. A carrier on such an atom counts as staying at the defect, but the place given doesn't follow it there. In HSE06 a small part of charge +2 lies in the stack's own bands. A cell of twice the area moves HSE06's energy of charge +2 by +0.28 eV and +1 by +0.20 eV, so the values aren't converged to better than that. In HSE06 charge +2 has a partly filled orbital.", "HSE06": 4.93, "HISS": 4.85, "r²SCAN": 5.11}], "agreement": {"margin": 0.05, "all methods": {"on_each_member's_sign": {"agree": 3, "disagree": 0}, "on_each_pair's_order": {"agree": 3, "disagree": 0}}, "HISS against HSE06": {"on_each_member's_sign": {"agree": 3, "disagree": 0}, "on_each_pair's_order": {"agree": 3, "disagree": 0}, "mean_difference": -0.117, "mean_absolute_difference_as_percent_of_the_mean_size": 3.3, "mean_absolute_difference_in_changes_between_members_as_percent_of_their_mean_size": 8.1}, "r²SCAN against HSE06": {"on_each_member's_sign": {"agree": 3, "disagree": 0}, "on_each_pair's_order": {"agree": 3, "disagree": 0}, "mean_difference": 0.06, "mean_absolute_difference_as_percent_of_the_mean_size": 1.9, "mean_absolute_difference_in_changes_between_members_as_percent_of_their_mean_size": 6.7}}}, {"quantity": "the level 0/−1, in eV over the valence edge of Si₀.₇₅Ge₀.₂₅", "methods_and_checks": ["Plane-wave PAW DFT, with waves that fade out about a cutoff of 510 eV and end at 561, the one k-point (¼, ¼, ¼) and 0.01 eV of Gaussian smearing. The meta-GGA r²SCAN and the screened hybrid HSE06 each relaxed all the atoms, at a fixed lattice. Each cell is a periodic stack of 200 to 350 atoms or so, and a charge's images are corrected for in a model of layered dielectrics. Each charge has the lowest form that a search found near that site with the charge kept at the defect. Where a level lies outside the stack's gap, one of its charges is only metastable, and may lie several eV over a form that gives its carrier to the bands. A layer's band edges are calculated apart, in the same functional on a k-mesh, and lined up by the potential at its inner atoms. They are the bulk material's, and lack a thin layer's confinement, though a monolayer's are those of the lone sheet. A crystal's have r²SCAN's shift from spin–orbit coupling, which nothing else has, and a glass's lie in the tails of its bands. Against 10 measured levels of dangling bonds at Si and SiC under SiO₂, HSE06 was 0.58 eV off on average (28% of the gap). That failed our check, as it did no better between like cases than predicting no change. On Si its +1/0 levels were on average 0.31 eV too low (28%), and its 0/−1 levels 0.13 eV too high (12%). On SiC those of a C adatom over a second-layer C, which may not be the measured centre, were 2.01 eV too high (62%). Against 46 measured levels of main-group defects in bulk crystals, placed in the middle of such stacks' channels, HSE06 gave a value for 43, and was 0.13 eV off on average (7% of the gap). That missed our marks, but beat predicting no change between like cases. Against 24 measured levels of transition metals placed likewise, HSE06 was 0.18 eV off on average (13% of the gap). That passed our check. Against 9 measured levels in insulators, which are less surely assigned, HSE06 gave a value for 7, and was 0.54 eV off on average (8% of the insulator's calculated gap), mostly too low. That missed our marks, but beat predicting no change between like cases. Against 36 measured valence offsets at insulators, HSE06 was 0.73 eV off on average (36% of their size), mostly too low. That missed our marks, but beat predicting no change between like cases. HSE06's isotropic hyperfine couplings were a median of 22% from 9 measured ones. That missed our marks, but beat predicting no change between like cases. On SiO₂ on strained Si₀.₇₅Ge₀.₂₅(001): The disorder of so small a cell leaves a built-in field of about 0.5 V/nm in the film, in HSE06, which shifts its levels with depth. The alloy's order has two planes of pure Si and two of half Ge in turn, which a trend with depth will follow. The three planes beside interface 2 have no Ge."], "members": [{"member": "in charge 0, 7.5 Å into the Si₀.₇₅Ge₀.₂₅ from interface 2, strained Si₀.₇₅Ge₀.₂₅(001) under SiO₂; in charge −1, 7.5 Å into the Si₀.₇₅Ge₀.₂₅ from interface 2, strained Si₀.₇₅Ge₀.₂₅(001) under SiO₂ (started beside Si64)", "note": "In HSE06's charge −2 the defect's rebonding has left Ge71 short of a bond, about 5 Å away and 6.4 Å into the Si₀.₇₅Ge₀.₂₅ from interface 1, strained Si₀.₇₅Ge₀.₂₅(001) under SiO₂. A carrier on such an atom counts as staying at the defect, but the place given and the model of the images don't follow it there. A cell of twice the area moves HSE06's energy of charge −2 by +0.34 eV, so the values aren't converged to better than that.", "HSE06": 0.94, "HISS": 1.18, "TASK": 0.81, "r²SCAN": 0.67}, {"member": "in charge 0, 1.9 Å into the Si₀.₇₅Ge₀.₂₅ from interface 1, strained Si₀.₇₅Ge₀.₂₅(001) under SiO₂; in charge −1, 1.8 Å into the Si₀.₇₅Ge₀.₂₅ from interface 1, strained Si₀.₇₅Ge₀.₂₅(001) under SiO₂ (started beside Si104)", "note": "In HSE06 these two charges are never the lowest together. In HSE06's charge −1 and −2 the defect's rebonding has left Ge95 short of a bond, about 5 Å away and 2.2 Å into the Si₀.₇₅Ge₀.₂₅ from interface 1, strained Si₀.₇₅Ge₀.₂₅(001) under SiO₂. A carrier on such an atom counts as staying at the defect, but the place given and the model of the images don't follow it there. ", "HSE06": 1.57, "HISS": 1.96, "TASK": 1.2, "r²SCAN": 1.18}, {"member": "in charge 0, 0.7 Å into the amorphous SiO₂ from interface 1, strained Si₀.₇₅Ge₀.₂₅(001) under SiO₂; in charge −1, 0.7 Å into the amorphous SiO₂ from interface 1, strained Si₀.₇₅Ge₀.₂₅(001) under SiO₂ (started beside O200)", "note": "In charge 0 the atoms ended in different forms in HSE06 and r²SCAN, so part of their difference is one of structure. In HSE06's charge 0 the added atom has pushed one of the stack's own over 2 Å away. The place given is the added atom's, and the trap may lie several Å from it. A cell of twice the area moves HSE06's energy of charge −2 by +0.16 eV, so the values aren't converged to better than that.", "HSE06": 0.72, "HISS": 0.95, "TASK": 0.06, "r²SCAN": 0.35}], "agreement": {"margin": 0.05, "HISS against HSE06": {"on_each_member's_sign": {"agree": 3, "disagree": 0}, "on_each_pair's_order": {"agree": 3, "disagree": 0}, "mean_difference": 0.287, "mean_absolute_difference_as_percent_of_the_mean_size": 26.6, "mean_absolute_difference_in_changes_between_members_as_percent_of_their_mean_size": 18.8}, "TASK against HSE06": {"on_each_member's_sign": {"agree": 3, "disagree": 0}, "on_each_pair's_order": {"agree": 3, "disagree": 0}, "mean_difference": -0.387, "mean_absolute_difference_as_percent_of_the_mean_size": 35.9, "mean_absolute_difference_in_changes_between_members_as_percent_of_their_mean_size": 62.4}, "r²SCAN against HSE06": {"on_each_member's_sign": {"agree": 3, "disagree": 0}, "on_each_pair's_order": {"agree": 3, "disagree": 0}, "mean_difference": -0.343, "mean_absolute_difference_as_percent_of_the_mean_size": 31.9, "mean_absolute_difference_in_changes_between_members_as_percent_of_their_mean_size": 14.1}}}, {"quantity": "the formation energy of charge −1, in eV, with atoms exchanged with their elements and the Fermi level at the valence edge of Si₀.₇₅Ge₀.₂₅", "methods_and_checks": ["Plane-wave PAW DFT, with waves that fade out about a cutoff of 510 eV and end at 561, the one k-point (¼, ¼, ¼) and 0.01 eV of Gaussian smearing. The meta-GGA r²SCAN and the screened hybrid HSE06 each relaxed all the atoms, at a fixed lattice. Each cell is a periodic stack of 200 to 350 atoms or so, and a charge's images are corrected for in a model of layered dielectrics. Each charge has the lowest form that a search found near that site with the charge kept at the defect. Where a level lies outside the stack's gap, one of its charges is only metastable, and may lie several eV over a form that gives its carrier to the bands. A layer's band edges are calculated apart, in the same functional on a k-mesh, and lined up by the potential at its inner atoms. They are the bulk material's, and lack a thin layer's confinement, though a monolayer's are those of the lone sheet. A crystal's have r²SCAN's shift from spin–orbit coupling, which nothing else has, and a glass's lie in the tails of its bands. Against 10 measured levels of dangling bonds at Si and SiC under SiO₂, HSE06 was 0.58 eV off on average (28% of the gap). That failed our check, as it did no better between like cases than predicting no change. On Si its +1/0 levels were on average 0.31 eV too low (28%), and its 0/−1 levels 0.13 eV too high (12%). On SiC those of a C adatom over a second-layer C, which may not be the measured centre, were 2.01 eV too high (62%). Against 46 measured levels of main-group defects in bulk crystals, placed in the middle of such stacks' channels, HSE06 gave a value for 43, and was 0.13 eV off on average (7% of the gap). That missed our marks, but beat predicting no change between like cases. Against 24 measured levels of transition metals placed likewise, HSE06 was 0.18 eV off on average (13% of the gap). That passed our check. Against 9 measured levels in insulators, which are less surely assigned, HSE06 gave a value for 7, and was 0.54 eV off on average (8% of the insulator's calculated gap), mostly too low. That missed our marks, but beat predicting no change between like cases. Against 36 measured valence offsets at insulators, HSE06 was 0.73 eV off on average (36% of their size), mostly too low. That missed our marks, but beat predicting no change between like cases. HSE06's isotropic hyperfine couplings were a median of 22% from 9 measured ones. That missed our marks, but beat predicting no change between like cases. On SiO₂ on strained Si₀.₇₅Ge₀.₂₅(001): The disorder of so small a cell leaves a built-in field of about 0.5 V/nm in the film, in HSE06, which shifts its levels with depth. The alloy's order has two planes of pure Si and two of half Ge in turn, which a trend with depth will follow. The three planes beside interface 2 have no Ge."], "members": [{"member": "7.5 Å into the Si₀.₇₅Ge₀.₂₅ from interface 2, strained Si₀.₇₅Ge₀.₂₅(001) under SiO₂ (started beside Si64)", "note": "In HSE06's charge −2 the defect's rebonding has left Ge71 short of a bond, about 5 Å away and 6.4 Å into the Si₀.₇₅Ge₀.₂₅ from interface 1, strained Si₀.₇₅Ge₀.₂₅(001) under SiO₂. A carrier on such an atom counts as staying at the defect, but the place given and the model of the images don't follow it there. A cell of twice the area moves HSE06's energy of charge −2 by +0.34 eV, so the values aren't converged to better than that.", "HSE06": 4.39, "HISS": 4.77, "r²SCAN": 3.96}, {"member": "1.8 Å into the Si₀.₇₅Ge₀.₂₅ from interface 1, strained Si₀.₇₅Ge₀.₂₅(001) under SiO₂ (started beside Si104)", "note": "In HSE06's charge −1 and −2 the defect's rebonding has left Ge95 short of a bond, about 5 Å away and 2.2 Å into the Si₀.₇₅Ge₀.₂₅ from interface 1, strained Si₀.₇₅Ge₀.₂₅(001) under SiO₂. A carrier on such an atom counts as staying at the defect, but the place given and the model of the images don't follow it there. ", "HSE06": 2.49, "HISS": 2.75, "r²SCAN": 2.01}, {"member": "0.7 Å into the amorphous SiO₂ from interface 1, strained Si₀.₇₅Ge₀.₂₅(001) under SiO₂ (started beside O200)", "note": "In charge 0 the atoms ended in different forms in HSE06 and r²SCAN, so part of their difference is one of structure. In HSE06's charge 0 the added atom has pushed one of the stack's own over 2 Å away. The place given is the added atom's, and the trap may lie several Å from it. A cell of twice the area moves HSE06's energy of charge −2 by +0.16 eV, so the values aren't converged to better than that.", "HSE06": 2.49, "HISS": 2.61, "r²SCAN": 2.09}], "agreement": {"margin": 0.05, "all methods": {"on_each_member's_sign": {"agree": 3, "disagree": 0}, "on_each_pair's_order": {"agree": 2, "disagree": 1}}, "HISS against HSE06": {"on_each_member's_sign": {"agree": 3, "disagree": 0}, "on_each_pair's_order": {"agree": 2, "disagree": 0, "too_close_to_tell": 1}, "mean_difference": 0.253, "mean_absolute_difference_as_percent_of_the_mean_size": 8.1, "mean_absolute_difference_in_changes_between_members_as_percent_of_their_mean_size": 13.7}, "r²SCAN against HSE06": {"on_each_member's_sign": {"agree": 3, "disagree": 0}, "on_each_pair's_order": {"agree": 2, "disagree": 0, "too_close_to_tell": 1}, "mean_difference": -0.437, "mean_absolute_difference_as_percent_of_the_mean_size": 14.0, "mean_absolute_difference_in_changes_between_members_as_percent_of_their_mean_size": 4.2}}}, {"quantity": "the level −1/−2, in eV over the valence edge of Si₀.₇₅Ge₀.₂₅", "methods_and_checks": ["Plane-wave PAW DFT, with waves that fade out about a cutoff of 510 eV and end at 561, the one k-point (¼, ¼, ¼) and 0.01 eV of Gaussian smearing. The meta-GGA r²SCAN and the screened hybrid HSE06 each relaxed all the atoms, at a fixed lattice. Each cell is a periodic stack of 200 to 350 atoms or so, and a charge's images are corrected for in a model of layered dielectrics. Each charge has the lowest form that a search found near that site with the charge kept at the defect. Where a level lies outside the stack's gap, one of its charges is only metastable, and may lie several eV over a form that gives its carrier to the bands. A layer's band edges are calculated apart, in the same functional on a k-mesh, and lined up by the potential at its inner atoms. They are the bulk material's, and lack a thin layer's confinement, though a monolayer's are those of the lone sheet. A crystal's have r²SCAN's shift from spin–orbit coupling, which nothing else has, and a glass's lie in the tails of its bands. Against 10 measured levels of dangling bonds at Si and SiC under SiO₂, HSE06 was 0.58 eV off on average (28% of the gap). That failed our check, as it did no better between like cases than predicting no change. On Si its +1/0 levels were on average 0.31 eV too low (28%), and its 0/−1 levels 0.13 eV too high (12%). On SiC those of a C adatom over a second-layer C, which may not be the measured centre, were 2.01 eV too high (62%). Against 46 measured levels of main-group defects in bulk crystals, placed in the middle of such stacks' channels, HSE06 gave a value for 43, and was 0.13 eV off on average (7% of the gap). That missed our marks, but beat predicting no change between like cases. Against 24 measured levels of transition metals placed likewise, HSE06 was 0.18 eV off on average (13% of the gap). That passed our check. Against 9 measured levels in insulators, which are less surely assigned, HSE06 gave a value for 7, and was 0.54 eV off on average (8% of the insulator's calculated gap), mostly too low. That missed our marks, but beat predicting no change between like cases. Against 36 measured valence offsets at insulators, HSE06 was 0.73 eV off on average (36% of their size), mostly too low. That missed our marks, but beat predicting no change between like cases. HSE06's isotropic hyperfine couplings were a median of 22% from 9 measured ones. That missed our marks, but beat predicting no change between like cases. On SiO₂ on strained Si₀.₇₅Ge₀.₂₅(001): The disorder of so small a cell leaves a built-in field of about 0.5 V/nm in the film, in HSE06, which shifts its levels with depth. The alloy's order has two planes of pure Si and two of half Ge in turn, which a trend with depth will follow. The three planes beside interface 2 have no Ge."], "members": [{"member": "in charge −1, 7.5 Å into the Si₀.₇₅Ge₀.₂₅ from interface 2, strained Si₀.₇₅Ge₀.₂₅(001) under SiO₂; in charge −2, 7.7 Å into the Si₀.₇₅Ge₀.₂₅ from interface 2, strained Si₀.₇₅Ge₀.₂₅(001) under SiO₂ (started beside Si64)", "note": "In HSE06's charge −2 the defect's rebonding has left Ge71 short of a bond, about 5 Å away and 6.4 Å into the Si₀.₇₅Ge₀.₂₅ from interface 1, strained Si₀.₇₅Ge₀.₂₅(001) under SiO₂. A carrier on such an atom counts as staying at the defect, but the place given and the model of the images don't follow it there. A cell of twice the area moves HSE06's energy of charge −2 by +0.34 eV, so the values aren't converged to better than that.", "HSE06": 1.25, "HISS": 1.7, "TASK": 1.3, "r²SCAN": 1.08}, {"member": "in charge −1, 1.8 Å into the Si₀.₇₅Ge₀.₂₅ from interface 1, strained Si₀.₇₅Ge₀.₂₅(001) under SiO₂; in charge −2, 1.8 Å into the Si₀.₇₅Ge₀.₂₅ from interface 1, strained Si₀.₇₅Ge₀.₂₅(001) under SiO₂ (started beside Si104)", "note": "In HSE06 these two charges are never the lowest together. In HSE06's charge −1 and −2 the defect's rebonding has left Ge95 short of a bond, about 5 Å away and 2.2 Å into the Si₀.₇₅Ge₀.₂₅ from interface 1, strained Si₀.₇₅Ge₀.₂₅(001) under SiO₂. A carrier on such an atom counts as staying at the defect, but the place given and the model of the images don't follow it there. ", "HSE06": 0.94, "HISS": 1.19, "TASK": 0.81, "r²SCAN": 0.67}, {"member": "in charge −1, 0.7 Å into the amorphous SiO₂ from interface 1, strained Si₀.₇₅Ge₀.₂₅(001) under SiO₂; in charge −2, 0.6 Å into the amorphous SiO₂ from interface 1, strained Si₀.₇₅Ge₀.₂₅(001) under SiO₂ (started beside O200)", "note": "In charge 0 the atoms ended in different forms in HSE06 and r²SCAN, so part of their difference is one of structure. In HSE06's charge 0 the added atom has pushed one of the stack's own over 2 Å away. The place given is the added atom's, and the trap may lie several Å from it. A cell of twice the area moves HSE06's energy of charge −2 by +0.16 eV, so the values aren't converged to better than that.", "HSE06": 1.19, "HISS": 1.6, "TASK": 1.02, "r²SCAN": 0.79}], "agreement": {"margin": 0.05, "HISS against HSE06": {"on_each_member's_sign": {"agree": 3, "disagree": 0}, "on_each_pair's_order": {"agree": 3, "disagree": 0}, "mean_difference": 0.37, "mean_absolute_difference_as_percent_of_the_mean_size": 32.8, "mean_absolute_difference_in_changes_between_members_as_percent_of_their_mean_size": 64.5}, "TASK against HSE06": {"on_each_member's_sign": {"agree": 3, "disagree": 0}, "on_each_pair's_order": {"agree": 3, "disagree": 0}, "mean_difference": -0.0833, "mean_absolute_difference_as_percent_of_the_mean_size": 10.4, "mean_absolute_difference_in_changes_between_members_as_percent_of_their_mean_size": 71.0}, "r²SCAN against HSE06": {"on_each_member's_sign": {"agree": 3, "disagree": 0}, "on_each_pair's_order": {"agree": 3, "disagree": 0}, "mean_difference": -0.28, "mean_absolute_difference_as_percent_of_the_mean_size": 24.9, "mean_absolute_difference_in_changes_between_members_as_percent_of_their_mean_size": 74.2}}}, {"quantity": "the formation energy of charge −2, in eV, with atoms exchanged with their elements and the Fermi level at the valence edge of Si₀.₇₅Ge₀.₂₅", "methods_and_checks": ["Plane-wave PAW DFT, with waves that fade out about a cutoff of 510 eV and end at 561, the one k-point (¼, ¼, ¼) and 0.01 eV of Gaussian smearing. The meta-GGA r²SCAN and the screened hybrid HSE06 each relaxed all the atoms, at a fixed lattice. Each cell is a periodic stack of 200 to 350 atoms or so, and a charge's images are corrected for in a model of layered dielectrics. Each charge has the lowest form that a search found near that site with the charge kept at the defect. Where a level lies outside the stack's gap, one of its charges is only metastable, and may lie several eV over a form that gives its carrier to the bands. A layer's band edges are calculated apart, in the same functional on a k-mesh, and lined up by the potential at its inner atoms. They are the bulk material's, and lack a thin layer's confinement, though a monolayer's are those of the lone sheet. A crystal's have r²SCAN's shift from spin–orbit coupling, which nothing else has, and a glass's lie in the tails of its bands. Against 10 measured levels of dangling bonds at Si and SiC under SiO₂, HSE06 was 0.58 eV off on average (28% of the gap). That failed our check, as it did no better between like cases than predicting no change. On Si its +1/0 levels were on average 0.31 eV too low (28%), and its 0/−1 levels 0.13 eV too high (12%). On SiC those of a C adatom over a second-layer C, which may not be the measured centre, were 2.01 eV too high (62%). Against 46 measured levels of main-group defects in bulk crystals, placed in the middle of such stacks' channels, HSE06 gave a value for 43, and was 0.13 eV off on average (7% of the gap). That missed our marks, but beat predicting no change between like cases. Against 24 measured levels of transition metals placed likewise, HSE06 was 0.18 eV off on average (13% of the gap). That passed our check. Against 9 measured levels in insulators, which are less surely assigned, HSE06 gave a value for 7, and was 0.54 eV off on average (8% of the insulator's calculated gap), mostly too low. That missed our marks, but beat predicting no change between like cases. Against 36 measured valence offsets at insulators, HSE06 was 0.73 eV off on average (36% of their size), mostly too low. That missed our marks, but beat predicting no change between like cases. HSE06's isotropic hyperfine couplings were a median of 22% from 9 measured ones. That missed our marks, but beat predicting no change between like cases. On SiO₂ on strained Si₀.₇₅Ge₀.₂₅(001): The disorder of so small a cell leaves a built-in field of about 0.5 V/nm in the film, in HSE06, which shifts its levels with depth. The alloy's order has two planes of pure Si and two of half Ge in turn, which a trend with depth will follow. The three planes beside interface 2 have no Ge."], "members": [{"member": "7.7 Å into the Si₀.₇₅Ge₀.₂₅ from interface 2, strained Si₀.₇₅Ge₀.₂₅(001) under SiO₂ (started beside Si64)", "note": "In HSE06's charge −2 the defect's rebonding has left Ge71 short of a bond, about 5 Å away and 6.4 Å into the Si₀.₇₅Ge₀.₂₅ from interface 1, strained Si₀.₇₅Ge₀.₂₅(001) under SiO₂. A carrier on such an atom counts as staying at the defect, but the place given and the model of the images don't follow it there. A cell of twice the area moves HSE06's energy of charge −2 by +0.34 eV, so the values aren't converged to better than that.", "HSE06": 5.64, "HISS": 6.47, "r²SCAN": 5.03}, {"member": "1.8 Å into the Si₀.₇₅Ge₀.₂₅ from interface 1, strained Si₀.₇₅Ge₀.₂₅(001) under SiO₂ (started beside Si104)", "note": "In HSE06's charge −1 and −2 the defect's rebonding has left Ge95 short of a bond, about 5 Å away and 2.2 Å into the Si₀.₇₅Ge₀.₂₅ from interface 1, strained Si₀.₇₅Ge₀.₂₅(001) under SiO₂. A carrier on such an atom counts as staying at the defect, but the place given and the model of the images don't follow it there. ", "HSE06": 3.42, "HISS": 3.95, "r²SCAN": 2.68}, {"member": "0.6 Å into the amorphous SiO₂ from interface 1, strained Si₀.₇₅Ge₀.₂₅(001) under SiO₂ (started beside O200)", "note": "In charge 0 the atoms ended in different forms in HSE06 and r²SCAN, so part of their difference is one of structure. In HSE06's charge 0 the added atom has pushed one of the stack's own over 2 Å away. The place given is the added atom's, and the trap may lie several Å from it. A cell of twice the area moves HSE06's energy of charge −2 by +0.16 eV, so the values aren't converged to better than that.", "HSE06": 3.67, "HISS": 4.2, "r²SCAN": 2.88}], "agreement": {"margin": 0.05, "all methods": {"on_each_member's_sign": {"agree": 3, "disagree": 0}, "on_each_pair's_order": {"agree": 3, "disagree": 0}}, "HISS against HSE06": {"on_each_member's_sign": {"agree": 3, "disagree": 0}, "on_each_pair's_order": {"agree": 3, "disagree": 0}, "mean_difference": 0.63, "mean_absolute_difference_as_percent_of_the_mean_size": 14.8, "mean_absolute_difference_in_changes_between_members_as_percent_of_their_mean_size": 13.5}, "r²SCAN against HSE06": {"on_each_member's_sign": {"agree": 3, "disagree": 0}, "on_each_pair's_order": {"agree": 3, "disagree": 0}, "mean_difference": -0.713, "mean_absolute_difference_as_percent_of_the_mean_size": 16.8, "mean_absolute_difference_in_changes_between_members_as_percent_of_their_mean_size": 8.1}}}]}